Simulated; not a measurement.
{"material": "Si₀.₂₁₈₇₅Ge₀.₇₈₁₂₅/Si₀.₈₄₃₇₅Ge₀.₁₂₅Sn₀.₀₃₁₂₅ on Si(001)", "family": "junctions of silicon, germanium and tin", "design": {"substrate": "Si", "face": "001", "first": "Si0.21875Ge0.78125", "second": "Si0.84375Ge0.125Sn0.03125"}, "junction": "Si₀.₂₁₈₇₅Ge₀.₇₈₁₂₅/Si₀.₈₄₃₇₅Ge₀.₁₂₅Sn₀.₀₃₁₂₅ on Si(001)", "substrate": "Si", "face": "001", "method": "VASP. Each layer is strained to the substrate's lattice and relaxed in r²SCAN+rVV10. Its band edges are HSE06's, plus the shift that spin–orbit coupling gives the valence edge in r²SCAN. A superlattice of the two, relaxed in r²SCAN, lines them up. An alloy's conduction edge is the centre of its lowest unfolded valley. Its valence edge comes from the centre of its cell's three top levels, split again by the standard three-band formula, with its parents' calculated splitting under this strain and the cell's own strength of spin–orbit coupling.", "check_against_measurements": {"summary": "Against 19 measured junctions on (001), the barrier for holes missed by 0.10 eV on average, which passed narrowly. Most were measured by only one laboratory each, 17 have pure silicon as one side, and only three differ in tin, by up to 10%. The four barriers for electrons all join silicon to alloys with at most 35% germanium, so those in germanium-rich or tin alloys are unchecked, as are junctions of germanium with its tin alloys, the (110) face and the gaps.", "properties": {"barrier for holes": {"bar": "met", "least_change_taken_as_resolved": "0.2 eV"}, "barrier for electrons": {"bar": "missed, with only four measured junctions against the six needed, though those were 0.05 eV off on average", "least_change_taken_as_resolved": "0.2 eV"}}}, "limits": "The atoms are at rest and the interfaces abrupt. Each layer is taken as coherent and uniform, whether or not it could be grown so. This method's gaps are mostly too small, by up to about 0.3 eV in cubic III–V compounds, 0.5 in cubic II–VI ones and 0.9 in ZnO, so it can close a narrow gap that is really open. Against the centre of the top levels in cells of 256 atoms, in r²SCAN without spin–orbit coupling, an alloy's valence edge was mostly within 0.04 eV, but up to 0.12 too low in alloys of very unlike anions, whose highest, partly localised level lay up to 0.18 above it. The small cell also mixes the valleys, so the conduction edge can lie 0.3 eV above the cell's lowest level, and is then uncertain by about 0.1.", "definition": "A barrier is the step in energy that a carrier meets in passing from the first layer into the second, as the mean of the superlattice's two interfaces. For electrons it is the second layer's conduction edge less the first's, and for holes the first layer's valence edge less the second's.", "barriers_eV": {"HSE06": {"electrons": -0.255, "holes": 0.519}, "HSE06 with spin–orbit coupling": {"electrons": -0.255, "holes": 0.559}}, "alignment_as_calculated": "of type II, with electrons in the second layer and holes in the first, whose edges lie 0.33 eV apart", "first_layer": {"material": "Si0.21875Ge0.78125", "cell": "one special quasirandom structure of 32 atoms", "unstrained_a_by_Vegards_law_A": 5.602, "mean_strain_in_plane_percent": -3.03, "strain_along_growth_axis_percent": 2.09, "mean_tensile_stress_in_plane_GPa": -5.0, "mean_bond_lengths_A": {"Ge–Ge": 2.412, "Si–Ge": 2.372, "Si–Si": 2.34}, "band_gap_eV": {"HSE06": 0.671, "HSE06 with spin–orbit coupling": 0.59}, "HSE06_valleys_above_conduction_edge_eV": {"Δ": [0.0, 0.0, 0.47], "X": [0.17, 0.16, 0.57], "L": [0.35, 0.33, 0.34, 0.32], "Γ": [1.16]}, "splitting_of_top_two_valence_bands_from_its_parents_under_this_strain_eV": 0.13, "small_cells_own_highest_level_above_the_valence_edge_eV": 0.003, "structure_before_relaxing": {"cell_A": [[7.682, 0.0, 0.0], [0.0, 7.682, 0.0], [0.0, 0.0, 11.533]], "symbols": ["Ge", "Si", "Ge", "Si", "Ge", "Si", "Ge", "Si", "Ge", "Ge", "Si", "Ge", "Ge", "Ge", "Ge", "Ge", "Si", "Si", "Ge", "Ge", "Ge", "Ge", "Ge", "Ge", "Ge", "Ge", "Ge", "Ge", "Ge", "Ge", "Ge", "Ge"], "positions_A": [[0.0, 0.0, 0.721], [1.92, 0.0, 2.162], [1.92, 1.92, 3.604], [0.0, 1.92, 5.046], [0.0, 0.0, 6.487], [1.92, 0.0, 7.929], [1.92, 1.92, 9.371], [0.0, 1.92, 10.812], [0.0, 3.841, 0.721], [1.92, 3.841, 2.162], [1.92, 5.762, 3.604], [0.0, 5.762, 5.046], [0.0, 3.841, 6.487], [1.92, 3.841, 7.929], [1.92, 5.762, 9.371], [0.0, 5.762, 10.812], [3.841, 0.0, 0.721], [5.762, 0.0, 2.162], [5.762, 1.92, 3.604], [3.841, 1.92, 5.046], [3.841, 0.0, 6.487], [5.762, 0.0, 7.929], [5.762, 1.92, 9.371], [3.841, 1.92, 10.812], [3.841, 3.841, 0.721], [5.762, 3.841, 2.162], [5.762, 5.762, 3.604], [3.841, 5.762, 5.046], [3.841, 3.841, 6.487], [5.762, 3.841, 7.929], [5.762, 5.762, 9.371], [3.841, 5.762, 10.812]]}, "structure_after_relaxing": {"cell_A": [[7.682, 0.0, 0.0], [0.0, 7.682, 0.0], [0.0, 0.0, 11.438]], "symbols": ["Ge", "Si", "Ge", "Si", "Ge", "Si", "Ge", "Si", "Ge", "Ge", "Si", "Ge", "Ge", "Ge", "Ge", "Ge", "Si", "Si", "Ge", "Ge", "Ge", "Ge", "Ge", "Ge", "Ge", "Ge", "Ge", "Ge", "Ge", "Ge", "Ge", "Ge"], "positions_A": [[0.005, 0.022, 0.743], [1.936, -0.017, 2.145], [1.898, 1.888, 3.571], [0.004, 1.904, 4.993], [0.029, 0.023, 6.429], [1.912, 0.008, 7.863], [1.898, 1.886, 9.303], [0.01, 1.905, 10.734], [0.011, 3.815, 0.692], [1.913, 3.858, 2.17], [1.919, 5.792, 3.542], [0.029, 5.779, 4.969], [0.003, 3.82, 6.392], [1.915, 3.835, 7.868], [1.921, 5.797, 9.277], [0.005, 5.773, 10.73], [3.836, 0.002, 0.77], [5.745, 0.009, 2.122], [5.786, 1.884, 3.574], [3.839, 1.909, 4.998], [3.811, -0.0, 6.456], [5.769, 0.004, 7.859], [5.784, 1.913, 9.33], [3.831, 1.882, 10.757], [3.832, 3.84, 0.72], [5.77, 3.832, 2.144], [5.762, 5.797, 3.544], [3.811, 5.775, 4.974], [3.838, 3.843, 6.422], [5.766, 3.836, 7.864], [5.761, 5.769, 9.301], [3.836, 5.801, 10.754]]}}, "second_layer": {"material": "Si0.84375Ge0.125Sn0.03125", "cell": "one special quasirandom structure of 32 atoms", "unstrained_a_by_Vegards_law_A": 5.493, "mean_strain_in_plane_percent": -1.11, "strain_along_growth_axis_percent": 0.72, "mean_tensile_stress_in_plane_GPa": -1.9, "mean_bond_lengths_A": {"Ge–Ge": 2.436, "Si–Ge": 2.383, "Si–Si": 2.348, "Si–Sn": 2.512}, "band_gap_eV": {"HSE06": 0.934, "HSE06 with spin–orbit coupling": 0.894}, "HSE06_valleys_above_conduction_edge_eV": {"Δ": [0.0, 0.0, 0.14], "X": [0.12, 0.1, 0.23], "L": [0.95, 0.95, 0.95, 0.95], "Γ": [2.08]}, "splitting_of_top_two_valence_bands_from_its_parents_under_this_strain_eV": 0.057, "small_cells_own_highest_level_above_the_valence_edge_eV": 0.009, "structure_before_relaxing": {"cell_A": [[7.682, 0.0, 0.0], [0.0, 7.682, 0.0], [0.0, 0.0, 11.102]], "symbols": ["Si", "Si", "Si", "Si", "Si", "Si", "Si", "Si", "Si", "Ge", "Si", "Si", "Si", "Ge", "Si", "Si", "Si", "Si", "Ge", "Si", "Si", "Si", "Si", "Si", "Si", "Ge", "Si", "Sn", "Si", "Si", "Si", "Si"], "positions_A": [[0.0, 0.0, 0.694], [1.92, 0.0, 2.082], [1.92, 1.92, 3.469], [0.0, 1.92, 4.857], [0.0, 0.0, 6.245], [1.92, 0.0, 7.633], [1.92, 1.92, 9.02], [0.0, 1.92, 10.408], [0.0, 3.841, 0.694], [1.92, 3.841, 2.082], [1.92, 5.762, 3.469], [0.0, 5.762, 4.857], [0.0, 3.841, 6.245], [1.92, 3.841, 7.633], [1.92, 5.762, 9.02], [0.0, 5.762, 10.408], [3.841, 0.0, 0.694], [5.762, 0.0, 2.082], [5.762, 1.92, 3.469], [3.841, 1.92, 4.857], [3.841, 0.0, 6.245], [5.762, 0.0, 7.633], [5.762, 1.92, 9.02], [3.841, 1.92, 10.408], [3.841, 3.841, 0.694], [5.762, 3.841, 2.082], [5.762, 5.762, 3.469], [3.841, 5.762, 4.857], [3.841, 3.841, 6.245], [5.762, 3.841, 7.633], [5.762, 5.762, 9.02], [3.841, 5.762, 10.408]]}, "structure_after_relaxing": {"cell_A": [[7.682, 0.0, 0.0], [0.0, 7.682, 0.0], [0.0, 0.0, 11.065]], "symbols": ["Si", "Si", "Si", "Si", "Si", "Si", "Si", "Si", "Si", "Ge", "Si", "Si", "Si", "Ge", "Si", "Si", "Si", "Si", "Ge", "Si", "Si", "Si", "Si", "Si", "Si", "Ge", "Si", "Sn", "Si", "Si", "Si", "Si"], "positions_A": [[0.001, 0.018, 0.665], [1.902, 0.02, 2.049], [1.918, 1.895, 3.483], [0.02, 1.911, 4.866], [0.002, -0.002, 6.236], [1.898, 0.014, 7.642], [1.902, 1.893, 9.032], [-0.003, 1.911, 10.368], [0.005, 3.827, 0.619], [1.903, 3.819, 2.047], [1.808, 5.785, 3.376], [-0.003, 5.773, 4.837], [-0.02, 3.844, 6.205], [1.899, 3.827, 7.64], [1.92, 5.788, 9.007], [-0.0, 5.773, 10.362], [3.841, -0.003, 0.692], [5.781, -0.002, 2.026], [5.761, 1.89, 3.479], [3.819, 1.909, 4.876], [3.837, 0.109, 6.344], [5.782, 0.018, 7.636], [5.782, 1.917, 9.011], [3.845, 1.909, 10.368], [3.836, 3.843, 0.645], [5.779, 3.842, 2.023], [5.876, 5.789, 3.369], [3.846, 5.774, 4.844], [3.862, 3.733, 6.31], [5.783, 3.822, 7.634], [5.762, 5.765, 8.985], [3.841, 5.772, 10.363]]}}, "superlattice_before_relaxing": {"cell_A": [[7.682, 0.0, 0.0], [0.0, 7.682, 0.0], [0.0, 0.0, 33.755]], "symbols": ["Ge", "Si", "Ge", "Si", "Ge", "Si", "Ge", "Si", "Ge", "Ge", "Si", "Ge", "Ge", "Ge", "Ge", "Ge", "Si", "Si", "Ge", "Ge", "Ge", "Ge", "Ge", "Ge", "Ge", "Ge", "Ge", "Ge", "Ge", "Ge", "Ge", "Ge", "Ge", "Si", "Ge", "Si", "Ge", "Ge", "Si", "Ge", "Si", "Si", "Ge", "Ge", "Ge", "Ge", "Ge", "Ge", "Si", "Si", "Si", "Si", "Si", "Si", "Si", "Si", "Si", "Ge", "Si", "Si", "Si", "Ge", "Si", "Si", "Si", "Si", "Ge", "Si", "Si", "Si", "Si", "Si", "Si", "Ge", "Si", "Sn", "Si", "Si", "Si", "Si", "Si", "Si", "Si", "Si", "Si", "Ge", "Si", "Si", "Si", "Si", "Ge", "Si", "Si", "Ge", "Si", "Sn"], "positions_A": [[0.005, 0.022, 0.743], [1.936, 7.665, 2.145], [1.898, 1.888, 3.571], [0.004, 1.904, 4.993], [0.029, 0.023, 6.429], [1.912, 0.008, 7.863], [1.898, 1.886, 9.303], [0.01, 1.905, 10.734], [0.011, 3.815, 0.692], [1.913, 3.858, 2.17], [1.919, 5.792, 3.542], [0.029, 5.779, 4.969], [0.003, 3.82, 6.392], [1.915, 3.835, 7.868], [1.921, 5.797, 9.277], [0.005, 5.773, 10.73], [3.836, 0.002, 0.77], [5.745, 0.009, 2.122], [5.786, 1.884, 3.574], [3.839, 1.909, 4.998], [3.811, 7.682, 6.456], [5.769, 0.004, 7.859], [5.784, 1.913, 9.33], [3.831, 1.882, 10.757], [3.832, 3.84, 0.72], [5.77, 3.832, 2.144], [5.762, 5.797, 3.544], [3.811, 5.775, 4.974], [3.838, 3.843, 6.422], [5.766, 3.836, 7.864], [5.761, 5.769, 9.301], [3.836, 5.801, 10.754], [0.005, 0.022, 12.181], [1.936, 7.665, 13.584], [1.898, 1.888, 15.009], [0.004, 1.904, 16.432], [0.011, 3.815, 12.13], [1.913, 3.858, 13.608], [1.919, 5.792, 14.98], [0.029, 5.779, 16.408], [3.836, 0.002, 12.208], [5.745, 0.009, 13.56], [5.786, 1.884, 15.013], [3.839, 1.909, 16.437], [3.832, 3.84, 12.159], [5.77, 3.832, 13.583], [5.762, 5.797, 14.983], [3.811, 5.775, 16.413], [0.001, 0.018, 17.823], [1.902, 0.02, 19.207], [1.918, 1.895, 20.64], [0.02, 1.911, 22.024], [0.002, 7.68, 23.393], [1.898, 0.014, 24.8], [1.902, 1.893, 26.189], [7.68, 1.911, 27.525], [0.005, 3.827, 17.777], [1.903, 3.819, 19.204], [1.808, 5.785, 20.533], [7.679, 5.773, 21.994], [7.662, 3.844, 23.363], [1.899, 3.827, 24.798], [1.92, 5.788, 26.164], [7.682, 5.773, 27.52], [3.841, 7.679, 17.849], [5.781, 7.68, 19.183], [5.761, 1.89, 20.636], [3.819, 1.909, 22.033], [3.837, 0.109, 23.502], [5.782, 0.018, 24.794], [5.782, 1.917, 26.169], [3.845, 1.909, 27.526], [3.836, 3.843, 17.802], [5.779, 3.842, 19.18], [5.876, 5.789, 20.526], [3.846, 5.774, 22.002], [3.862, 3.733, 23.467], [5.783, 3.822, 24.791], [5.762, 5.765, 26.143], [3.841, 5.772, 27.52], [0.001, 0.018, 28.888], [1.902, 0.02, 30.271], [1.918, 1.895, 31.705], [0.02, 1.911, 33.089], [0.005, 3.827, 28.842], [1.903, 3.819, 30.269], [1.808, 5.785, 31.598], [7.679, 5.773, 33.059], [3.841, 7.679, 28.914], [5.781, 7.68, 30.248], [5.761, 1.89, 31.701], [3.819, 1.909, 33.098], [3.836, 3.843, 28.867], [5.779, 3.842, 30.245], [5.876, 5.789, 31.591], [3.846, 5.774, 33.067]]}, "superlattice_after_relaxing": {"cell_A": [[7.682, 0.0, 0.0], [0.0, 7.682, 0.0], [0.0, 0.0, 33.755]], "symbols": ["Ge", "Si", "Ge", "Si", "Ge", "Si", "Ge", "Si", "Ge", "Ge", "Si", "Ge", "Ge", "Ge", "Ge", "Ge", "Si", "Si", "Ge", "Ge", "Ge", "Ge", "Ge", "Ge", "Ge", "Ge", "Ge", "Ge", "Ge", "Ge", "Ge", "Ge", "Ge", "Si", "Ge", "Si", "Ge", "Ge", "Si", "Ge", "Si", "Si", "Ge", "Ge", "Ge", "Ge", "Ge", "Ge", "Si", "Si", "Si", "Si", "Si", "Si", "Si", "Si", "Si", "Ge", "Si", "Si", "Si", "Ge", "Si", "Si", "Si", "Si", "Ge", "Si", "Si", "Si", "Si", "Si", "Si", "Ge", "Si", "Sn", "Si", "Si", "Si", "Si", "Si", "Si", "Si", "Si", "Si", "Ge", "Si", "Si", "Si", "Si", "Ge", "Si", "Si", "Ge", "Si", "Sn"], "positions_A": [[0.01, -0.008, 0.711], [1.91, 7.681, 2.169], [1.858, 1.896, 3.597], [0.006, 1.909, 5.052], [0.03, 0.01, 6.449], [1.917, 0.006, 7.873], [1.897, 1.887, 9.313], [0.009, 1.906, 10.745], [0.01, 3.851, 0.643], [1.886, 3.851, 2.174], [1.922, 5.791, 3.542], [0.025, 5.78, 4.966], [0.002, 3.837, 6.416], [1.921, 3.839, 7.88], [1.924, 5.799, 9.29], [0.006, 5.772, 10.743], [3.83, 0.116, 0.85], [5.77, 0.032, 2.135], [5.826, 1.886, 3.606], [3.837, 1.912, 4.984], [3.81, 7.688, 6.455], [5.764, 0.002, 7.87], [5.783, 1.914, 9.34], [3.831, 1.883, 10.768], [3.833, 3.727, 0.777], [5.797, 3.813, 2.151], [5.756, 5.798, 3.532], [3.812, 5.775, 4.977], [3.838, 3.84, 6.422], [5.761, 3.841, 7.877], [5.757, 5.769, 9.316], [3.835, 5.801, 10.764], [0.003, 0.024, 12.194], [1.943, 7.663, 13.587], [1.917, 1.879, 15.014], [0.002, 1.898, 16.397], [0.012, 3.814, 12.147], [1.918, 3.859, 13.626], [1.919, 5.799, 14.991], [0.035, 5.788, 16.433], [3.837, -0.002, 12.213], [5.739, 0.003, 13.57], [5.766, 1.882, 15.012], [3.841, 1.904, 16.48], [3.83, 3.844, 12.169], [5.765, 3.837, 13.594], [5.763, 5.799, 15.002], [3.805, 5.78, 16.436], [0.012, 0.055, 17.818], [1.892, 0.028, 19.224], [1.917, 1.898, 20.654], [0.016, 1.912, 22.026], [0.001, 7.68, 23.391], [1.9, 0.012, 24.79], [1.903, 1.894, 26.175], [7.679, 1.914, 27.51], [0.011, 3.793, 17.744], [1.889, 3.808, 19.204], [1.792, 5.78, 20.528], [7.678, 5.771, 21.999], [7.66, 3.843, 23.361], [1.901, 3.828, 24.786], [1.919, 5.786, 26.154], [7.68, 5.768, 27.508], [3.83, 7.671, 17.89], [5.791, 7.681, 19.18], [5.762, 1.892, 20.631], [3.823, 1.91, 22.033], [3.838, 0.102, 23.489], [5.78, 0.015, 24.785], [5.781, 1.918, 26.154], [3.846, 1.909, 27.506], [3.83, 3.853, 17.828], [5.794, 3.842, 19.167], [5.893, 5.787, 20.516], [3.847, 5.771, 21.976], [3.864, 3.739, 23.456], [5.781, 3.823, 24.781], [5.763, 5.762, 26.131], [3.843, 5.769, 27.503], [-0.002, 0.017, 28.864], [1.906, 0.016, 30.232], [1.925, 1.878, 31.671], [0.032, 1.901, 33.044], [0.004, 3.824, 28.837], [1.913, 3.817, 30.254], [1.823, 5.794, 31.57], [7.685, 5.783, 33.003], [3.844, 7.678, 28.886], [5.778, 7.678, 30.224], [5.754, 1.878, 31.691], [3.806, 1.872, 33.084], [3.838, 3.841, 28.846], [5.771, 3.837, 30.236], [5.864, 5.792, 31.571], [3.844, 5.807, 33.067]]}, "run_times": ["r²SCAN+rVV10 relaxation of a strained layer in VASP, 2 runs (32 atoms): 1,118 to 1,744 s each on 16 vCPUs (AMD EPYC).", "r²SCAN and HSE06 levels of a strained layer in VASP, 2 runs (32 atoms): 554 to 2,555 s each on 16 vCPUs (AMD EPYC).", "r²SCAN levels of a strained layer, without and with spin–orbit coupling, in VASP, 2 runs (32 atoms): 373 to 605 s each on 16 vCPUs (AMD EPYC).", "r²SCAN relaxation of the superlattice in VASP (96 atoms): 690 s on 60 vCPUs (Intel Xeon)."]}